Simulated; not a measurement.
{"formula": "Ta6Zn7", "space_group": "R-3m", "property": "surface energy and work function", "of": {"face": "(1 0 -1 1)", "terminations": ["Ta, with Zn at 0.27 Å beneath it as cut", "Ta, with 2 Zn at 0.30 Å beneath it as cut"]}, "method": {"name": "r²SCAN on a slab", "program": "dft", "known_error": "In our r²SCAN tests, work functions were 0.2 eV too low on average and up to 0.7 (37 faces of 16 crystals), and five elements' mean surface energies within 21% of measurement; compounds' are untested."}, "notes": ["The surface stress is rough: in our test on one face of a metal, it went from 0.8 to 1.9 N/m with the mesh and the thickness.", "The slab's two sides differ, so its energy and stress are their means, and any pair of numbers is in the order of the terminations.", "The slab is bare and stoichiometric. A learned potential (PET-OMat) chose its cut and starting positions, from which r²SCAN relaxed it, with its middle held. A reconstruction may have been missed, and no other thickness was tried.", "The values leave out spin–orbit coupling."], "values": {"mean_surface_energy_J_per_m2": 2.41, "work_function_eV": [4.17, 4.29], "mean_tensile_surface_stress_averaged_over_directions_N_per_m": 2.0, "outer_atoms_move_out_from_slab_middle_A": [{"Ta": -0.24}, {"Ta": -0.35}]}, "structure": {"cell": {"a": 5.016, "c": 27.309}, "sites": [["Ta", "6c", 0, 0, 0.1648], ["Ta", "6c", 0, 0, 0.3506], ["Ta", "6c", 0, 0, 0.4544], ["Zn", "3a", 0, 0, 0], ["Zn", "18h", 0.1641, 0.8359, 0.7419]], "relaxed_in": "r²SCAN", "starting_structure": "a calculated one from the Materials Project", "slab": {"atoms": 39, "thickness_A": 12.9, "surface_cell": {"a": 5.02, "b": 9.55, "gamma": 105.2}}}, "ground_state": {"method": "r²SCAN", "program": "dft", "energy_above_hull_meV_per_atom": 0, "magnetic_order": "none"}, "notes_on_the_results": {"notes": ["The cut breaks 32.4 Ta–Zn (2.80 to 2.97 Å), 17.3 Ta–Ta (2.90 to 3.17 Å) and 10.8 Zn–Zn (2.47 to 2.55 Å) bonds per nm², for the two new faces together.", "Another cut of this face gives 2.43 J/m², as the mean of its two sides.", "Another cut of this face gives 2.43 J/m²."]}, "run_times": {"this_property": ["The learned potential PET-OMat, first guess at the structure, which DFT may not use (13 atoms): 17 s on 4 vCPUs (AMD EPYC).", "The learned potential PET-OMat, screening and relaxations of candidate slabs, 3 runs (at most 112 atoms): from 65 s (1 face) to 3.5 min (13 faces) on 16 vCPUs (AMD EPYC), summing to 6.1 min.", "r²SCAN relaxation in a fixed cell (26 atoms, 64 k-points, cell with vacuum, 5 steps): 87 s on 4 vCPUs (Intel Xeon 6975P-C).", "r²SCAN relaxation in a fixed cell, 2 runs (39 atoms, 32 k-points, cell with vacuum): 44 s (7 steps) and 1.9 min (6 steps) on 16 vCPUs (AMD EPYC).", "r²SCAN single point, 3 runs: from 79 s (26 atoms, 121 k-points, cell with vacuum) to 2.4 min (13 atoms, 1,056 k-points) on 4 vCPUs (Intel Xeon), summing to 5.9 min.", "r²SCAN single point, 2 runs: 29 s (13 atoms, 968 k-points) and 55 s (39 atoms, 66 k-points, cell with vacuum) on 16 vCPUs.", "r²SCAN single point (39 atoms, 66 k-points, cell with vacuum): 6 s on one H100 GPU.", "r²SCAN relaxation in a fixed cell, 2 runs (78 atoms, 16 k-points, cell with vacuum): 3.9 min (7 steps) and 6.4 min (6 steps) on 16 vCPUs (Intel Xeon).", "r²SCAN single point, 3 runs: from 53 s (26 atoms, 576 k-points) to 7.2 min (78 atoms, 36 k-points, cell with vacuum) on 16 vCPUs, summing to 11 min.", "Together these used 8.9 vCPU-hours and 6 s of an H100.", "These runs were for 5 cuts of its faces together."]}}